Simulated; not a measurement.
{"material": "amorphous SiO₂/largely crystalline HfO₂ with an oxide layer of 75% Pm and 25% Ce", "family": "dipole layers between amorphous silica and largely crystalline hafnia", "design": {"dopant": "Ce", "codopant": "Pm", "share": 75}, "added_cations_1e14_per_cm2": {"Ce": 1.81, "Pm": 5.44}, "method": "Learned potentials made this structure. NEP89 quenched the two films, and PET-MAD relaxed them, and then, with every mass set to 25 u, melted the middle of the stack at 5000 K, held it at 3200 K for 4.5 ps, cooled it to 1400 K in 9 ps and then to 100 K, and relaxed it. r²SCAN in our DFT code at 500 eV (PAW, Γ point, dipole correction) then relaxed it for up to 12 steps, towards 0.12 eV/Å. Atoms tagged 0 stayed where the potentials put them, and those tagged 2 moved as one body. The undoped stacks' and crystalline oxides' values were calculated beforehand in our DFT code, with the same PAW files. A threshold shift is the vacuum step of a blank, which is the same stack with a layer of HfO₂, less this stack's. The learned potential is poor for open 4f shells, so it melted La in place of Pm, and only the DFT relaxation tells the two apart. There Pm is trivalent, with its 4f electrons held in the core, so their levels are left out of the gap.", "check_against_measurements": "This method missed its check: for six elements, differences between mean shifts were 0.32 V off, where 0.25 was allowed and predicting no change gives 0.44. That supports a large change's direction, and not its size. The other quantities are unchecked. No measured shift was compared for Ce. No measured shift was compared for Pm.", "limits": "There is no silicon channel, gate metal or fixed charge, and the layer was put at the interface by hand. The potentials have no explicit long-range electrostatics. PET-MAD's energies favour large dipoles more than r²SCAN's do, so it probably exaggerates differences between layers. The slab's free faces can set its gap. The melt's height is fixed by an assumed volume for each oxide, which the added thickness mostly repeats.", "note": "This is one small glass. Its step scatters from glass to glass by 0.6 to 1.2 V, depending on the layer, so only the mean of many is a prediction. A state's shares are as our DFT code divides it among the atoms, and another division would give other shares.", "caution": "Some of these results are doubtful; see the notes after them.", "zero_of_the_shifts": "The blank only adds HfO₂ to HfO₂, which should shift nothing, yet its vacuum step lies 0.26 ± 0.05 V from that of the stack with no layer, for an unknown cause. So the zero of these shifts is unsure by about that much, and those from the blank were mostly more negative than the measured ones.", "threshold_shift_of_all_cells_V": {"mean": -0.546, "standard_error": 0.064, "cells": 127, "mean_from_the_stack_with_no_layer": -0.279}, "r2SCAN": {"vacuum_step_hafnia_less_silica_eV": -1.292, "slab_gap_eV": 0.85, "highest_filled_state_shares": {"Si": 0.02, "O": 0.94, "Hf": 0.0, "Pm": 0.03, "Ce": 0.0}, "lowest_empty_state_shares": {"Si": 0.0, "O": 0.03, "Hf": 0.0, "Pm": 0.0, "Ce": 0.97}, "threshold_shift_V": -0.549, "largest_force_left_eV_per_angstrom": 0.089, "dopants": {"Ce": {"effective_coordination_number": 4.8, "oxygen_bond_angstrom": 2.212, "share_of_its_oxygens_on_Si": 0.45, "share_of_its_oxygens_on_Hf": 0.73}, "Pm": {"effective_coordination_number": 5.58, "oxygen_bond_angstrom": 2.374, "share_of_its_oxygens_on_Si": 0.93, "share_of_its_oxygens_on_Hf": 0.36}}, "Si_O_Si_bridges": 33, "oxygens_on_one_Si": 31, "O_O_bonds": 0}, "structure_from_the_learned_potentials": {"cell_angstrom": [10.5, 10.5, 30.0], "elements": "Si O O O O Si Si O O O Si O Si O O Si Si O Si Si O O O O O O O Si O O Si O O O O O O O Si O Si Si O O Si O Si O O O O Si O O O O Si O O O Si O O Si O O Si O O Si Si Si O O O O Hf O O Hf Hf O O O O O Hf O O O O O Hf O O O Hf O O O O O O Hf O O Hf Hf Hf O O O O O Hf O O Hf Hf Hf O O Hf O O Hf O O O O Hf Hf O O Hf O Hf O Hf Hf O Hf Hf O O O Pm Pm Pm O O Pm O O O Pm Ce O O O Ce O O Pm O", "tags": "111110100100100011010101010011010011110010011010100100100001111001011011112111211211121112121122212211112122121221111112222221212122112222122222111111111111111111111", "positions_angstrom": [[5.982, 3.505, 15.438], [0.201, 9.238, 17.132], [6.537, 6.25, 11.73], [7.144, 8.407, 12.989], [3.099, 4.093, 16.934], [1.683, 9.349, 6.206], [9.348, 6.569, 9.94], [3.358, 4.165, 8.801], [4.925, 0.256, 5.963], [6.583, 5.035, 15.74], [9.61, 0.079, 6.39], [5.833, 0.377, 8.43], [3.196, 2.744, 11.74], [0.012, 7.313, 9.082], [5.95, 8.423, 5.634], [5.747, 9.278, 8.7], [8.15, 1.973, 10.331], [3.299, 6.463, 13.064], [7.364, 8.308, 6.478], [5.428, 9.135, 16.607], [2.105, 6.207, 8.049], [3.665, 1.732, 12.95], [8.967, 1.576, 6.212], [3.656, 0.758, 15.282], [4.511, 8.769, 7.754], [5.536, 8.958, 10.216], [7.072, 8.589, 8.061], [4.584, 9.181, 6.16], [9.758, 1.955, 10.77], [1.544, 2.264, 11.602], [1.116, 0.447, 8.511], [5.057, 10.02, 13.215], [8.209, 4.13, 6.902], [3.106, 8.949, 5.482], [9.785, 5.234, 10.661], [1.894, 5.322, 10.803], [6.216, 7.723, 16.682], [1.313, 6.792, 16.009], [8.014, 2.541, 7.134], [8.266, 6.064, 8.802], [0.953, 10.104, 13.787], [0.682, 6.831, 7.677], [0.907, 7.991, 6.599], [0.086, 0.313, 12.587], [9.21, 9.484, 16.463], [1.533, 2.036, 8.496], [9.749, 3.782, 16.069], [8.243, 2.182, 8.706], [0.782, 5.816, 13.149], [2.145, 10.183, 7.517], [6.48, 2.259, 6.726], [0.547, 1.078, 11.222], [10.131, 0.107, 7.947], [10.202, 5.732, 7.021], [8.849, 0.203, 15.441], [7.892, 6.78, 6.309], [8.597, 5.654, 7.253], [3.987, 2.076, 7.536], [8.492, 9.428, 6.07], [7.621, 3.332, 11.042], [2.226, 5.453, 12.442], [4.016, 6.318, 9.882], [4.359, 3.882, 11.535], [5.31, 1.259, 7.167], [0.48, 10.253, 5.512], [3.521, 2.027, 10.189], [3.064, 2.584, 8.734], [1.069, 0.045, 10.086], [8.7, 7.6, 10.998], [2.675, 5.5, 9.369], [7.793, 7.124, 12.284], [3.777, 0.31, 13.712], [10.374, 7.564, 20.25], [4.552, 3.875, 14.837], [1.853, 9.208, 22.704], [8.827, 4.144, 19.402], [7.705, 6.396, 16.773], [5.032, 9.903, 18.019], [8.851, 9.208, 22.702], [5.238, 9.896, 20.002], [1.696, 6.798, 20.444], [3.603, 8.882, 24.516], [4.272, 6.059, 18.307], [7.383, 1.632, 18.769], [5.346, 8.021, 20.094], [1.848, 1.236, 22.502], [8.947, 6.076, 20.258], [0.174, 5.12, 20.862], [3.482, 5.545, 20.759], [5.352, 3.957, 22.702], [7.126, 5.478, 20.939], [8.853, 3.96, 22.706], [5.383, 6.098, 20.111], [9.21, 6.645, 18.249], [3.602, 1.189, 24.457], [0.101, 6.442, 24.467], [3.604, 10.321, 22.986], [10.423, 1.812, 19.454], [7.102, 6.44, 24.462], [1.853, 3.96, 22.701], [2.111, 3.069, 19.897], [7.03, 10.242, 20.815], [3.507, 10.479, 20.797], [6.961, 3.602, 18.621], [0.105, 3.63, 24.516], [2.081, 8.074, 18.864], [5.352, 7.736, 24.092], [0.101, 10.323, 22.987], [3.384, 4.327, 18.828], [7.101, 3.63, 24.518], [6.881, 5.69, 18.465], [0.101, 8.884, 24.515], [8.85, 1.236, 22.506], [2.333, 0.78, 18.376], [7.407, 1.217, 16.642], [0.295, 10.308, 20.864], [6.878, 2.309, 14.751], [0.276, 3.74, 19.147], [10.311, 6.852, 14.536], [8.851, 7.736, 24.093], [8.853, 6.488, 22.508], [3.603, 6.44, 24.464], [5.351, 2.485, 24.092], [5.35, 1.235, 22.506], [0.102, 1.19, 24.459], [1.789, 1.07, 20.3], [7.1, 8.882, 24.517], [8.885, 7.968, 15.895], [5.35, 6.483, 22.509], [3.986, 8.606, 16.019], [8.852, 2.485, 24.092], [1.851, 7.737, 24.096], [5.927, 2.829, 16.979], [1.478, 5.546, 18.797], [0.102, 5.075, 22.993], [5.353, 9.207, 22.7], [3.603, 5.074, 22.991], [7.103, 1.189, 24.463], [0.596, 7.282, 17.782], [7.103, 5.072, 22.99], [1.851, 6.488, 22.511], [1.852, 2.485, 24.088], [7.103, 10.323, 22.989], [3.602, 3.631, 24.516], [9.358, 5.382, 15.862], [1.114, 0.489, 15.127], [2.334, 2.837, 15.097], [4.75, 7.92, 11.943], [7.294, 0.17, 13.217], [8.311, 9.996, 17.742], [8.707, 6.265, 13.328], [9.651, 3.974, 12.387], [2.494, 9.866, 13.247], [8.497, 3.034, 16.793], [7.507, 0.692, 11.017], [5.783, 4.719, 10.177], [8.893, 0.337, 19.919], [0.448, 3.649, 17.161], [5.231, 3.834, 19.55], [6.249, 10.262, 15.804], [2.437, 10.01, 16.842], [2.401, 3.917, 12.957], [0.242, 8.687, 14.034], [4.049, 6.076, 15.97], [10.334, 3.283, 14.659]]}, "structure_after_r2SCAN": {"cell_angstrom": [10.5, 10.5, 30.0], "elements": "Si O O O O Si Si O O O Si O Si O O Si Si O Si Si O O O O O O O Si O O Si O O O O O O O Si O Si Si O O Si O Si O O O O Si O O O O Si O O O Si O O Si O O Si O O Si Si Si O O O O Hf O O Hf Hf O O O O O Hf O O O O O Hf O O O Hf O O O O O O Hf O O Hf Hf Hf O O O O O Hf O O Hf Hf Hf O O Hf O O Hf O O O O Hf Hf O O Hf O Hf O Hf Hf O Hf Hf O O O Pm Pm Pm O O Pm O O O Pm Ce O O O Ce O O Pm O", "tags": "111110100100100011010101010011010011110010011010100100100001111001011011112111211211121112121122212211112122121221111112222221212122112222122222111111111111111111111", "positions_angstrom": [[5.836, 3.077, 15.102], [0.02, 8.916, 16.917], [6.447, 6.092, 11.567], [6.999, 8.11, 12.965], [2.881, 3.805, 16.511], [1.683, 9.349, 6.206], [9.378, 6.501, 9.915], [3.358, 4.165, 8.801], [4.925, 0.256, 5.963], [6.469, 4.594, 15.386], [9.61, 0.079, 6.39], [5.833, 0.377, 8.43], [3.126, 2.62, 11.707], [0.012, 7.313, 9.082], [5.95, 8.423, 5.634], [5.747, 9.278, 8.7], [8.078, 1.922, 10.308], [3.326, 6.234, 13.113], [7.364, 8.308, 6.478], [5.271, 8.684, 16.236], [2.105, 6.207, 8.049], [3.442, 1.472, 12.848], [8.967, 1.576, 6.212], [3.523, 0.409, 15.113], [4.511, 8.769, 7.754], [5.533, 8.926, 10.212], [7.072, 8.589, 8.061], [4.584, 9.181, 6.16], [9.675, 1.875, 10.755], [1.446, 2.223, 11.488], [1.116, 0.447, 8.511], [4.914, 9.778, 12.966], [8.209, 4.13, 6.902], [3.106, 8.949, 5.482], [9.899, 5.142, 10.499], [1.936, 5.245, 10.799], [6.025, 7.252, 16.269], [1.161, 6.575, 15.829], [8.014, 2.541, 7.134], [8.266, 6.064, 8.802], [0.811, 9.836, 13.61], [0.682, 6.831, 7.677], [0.907, 7.991, 6.599], [0.002, 0.162, 12.471], [9.059, 9.128, 16.185], [1.533, 2.036, 8.496], [9.635, 3.367, 15.747], [8.243, 2.182, 8.706], [0.74, 5.619, 13.024], [2.145, 10.183, 7.517], [6.48, 2.259, 6.726], [0.475, 1.002, 11.168], [10.131, 0.107, 7.947], [10.202, 5.732, 7.021], [8.693, -0.186, 15.131], [7.892, 6.78, 6.309], [8.597, 5.654, 7.253], [3.987, 2.076, 7.536], [8.492, 9.428, 6.07], [7.583, 3.315, 10.99], [2.229, 5.279, 12.43], [4.027, 6.281, 9.916], [4.325, 3.73, 11.59], [5.31, 1.259, 7.167], [0.48, 10.253, 5.512], [3.508, 1.962, 10.158], [3.064, 2.584, 8.734], [1.063, -0.017, 10.061], [8.699, 7.453, 11.032], [2.675, 5.5, 9.369], [7.709, 6.889, 12.211], [3.634, 0.017, 13.524], [10.219, 7.061, 19.918], [4.399, 3.465, 14.566], [1.644, 8.681, 22.341], [8.683, 3.74, 18.959], [7.553, 5.977, 16.445], [4.842, 9.382, 17.676], [8.642, 8.681, 22.339], [5.04, 9.399, 19.658], [1.548, 6.317, 20.12], [3.394, 8.355, 24.153], [4.088, 5.653, 17.955], [7.208, 1.23, 18.471], [5.275, 7.542, 19.753], [1.64, 0.708, 22.139], [8.747, 5.593, 19.921], [-0.027, 4.614, 20.517], [3.286, 5.073, 20.398], [5.143, 3.429, 22.339], [6.925, 4.887, 20.555], [8.644, 3.433, 22.342], [5.192, 5.616, 19.756], [8.93, 6.341, 17.988], [3.393, 0.662, 24.093], [-0.108, 5.914, 24.104], [3.395, 9.794, 22.623], [10.248, 1.372, 19.16], [6.893, 5.913, 24.099], [1.644, 3.433, 22.338], [1.966, 2.597, 19.502], [6.836, 9.766, 20.455], [3.302, 9.96, 20.456], [6.762, 3.2, 18.288], [-0.104, 3.103, 24.152], [1.908, 7.672, 18.627], [5.143, 7.209, 23.729], [-0.108, 9.796, 22.624], [3.177, 3.941, 18.404], [6.892, 3.103, 24.154], [6.665, 5.248, 18.09], [-0.108, 8.357, 24.152], [8.641, 0.709, 22.142], [2.227, 0.284, 18.06], [7.245, 0.82, 16.347], [0.082, 9.835, 20.5], [6.697, 1.858, 14.415], [0.129, 3.288, 18.791], [10.212, 6.583, 14.38], [8.642, 7.209, 23.73], [8.644, 5.96, 22.145], [3.394, 5.913, 24.101], [5.142, 1.957, 23.729], [5.141, 0.708, 22.143], [-0.107, 0.663, 24.096], [1.611, 0.606, 19.946], [6.891, 8.354, 24.154], [8.738, 7.602, 15.66], [5.141, 5.956, 22.146], [3.839, 8.19, 15.6], [8.643, 1.958, 23.728], [1.642, 7.21, 23.733], [5.782, 2.403, 16.647], [1.264, 5.117, 18.442], [-0.107, 4.548, 22.63], [5.144, 8.679, 22.337], [3.394, 4.547, 22.628], [6.894, 0.662, 24.1], [0.351, 6.958, 17.596], [6.894, 4.545, 22.627], [1.642, 5.96, 22.148], [1.643, 1.958, 23.725], [6.894, 9.796, 22.626], [3.393, 3.104, 24.153], [9.294, 4.99, 15.665], [0.984, 0.193, 14.972], [2.158, 2.444, 14.867], [4.733, 7.696, 11.788], [7.112, -0.132, 13.042], [8.134, 9.631, 17.447], [8.592, 5.918, 13.185], [9.645, 3.861, 12.176], [2.353, 9.56, 13.094], [8.354, 2.61, 16.414], [7.409, 0.656, 10.98], [5.693, 4.533, 10.198], [8.689, -0.044, 19.608], [0.34, 3.085, 16.813], [5.003, 3.395, 19.156], [6.109, 9.84, 15.503], [2.303, 9.534, 16.502], [2.336, 3.738, 12.935], [0.075, 8.434, 13.837], [4.0, 5.642, 15.553], [10.228, 2.946, 14.314]]}, "notes_on_the_results": {"known_limit": "Where our DFT code holds a lanthanide's 4f shell in the core, it uses pslibrary's PAW files with an added f projector. That projector was set by agreement with VASP, so a repeat in VASP isn't wholly independent. "}, "run_times": ["melt and quench of 2 cells with the learned potential PET-MAD, 64 runs (165 atoms): 2,588 to 6,067 s each on 4 vCPUs (AMD EPYC, Intel Xeon).", "r²SCAN relaxation in our DFT code, 128 runs (165 atoms): 529 to 2,604 s each on 16 vCPUs (AMD EPYC, Intel Xeon).", "HSE06 single point in our DFT code, 4 runs (165 atoms): 817 to 1,322 s each on 16 vCPUs (AMD EPYC, Intel Xeon)."]}